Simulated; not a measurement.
{"material": "amorphous SiO₂/largely crystalline HfO₂ with an oxide layer of 50% Ac and 50% Ge", "family": "dipole layers between amorphous silica and largely crystalline hafnia", "design": {"dopant": "Ge", "codopant": "Ac", "share": 50}, "added_cations_1e14_per_cm2": {"Ac": 3.63, "Ge": 3.63}, "method": "Learned potentials made this structure. NEP89 quenched the two films, and PET-MAD relaxed them, and then, with every mass set to 25 u, melted the middle of the stack at 5000 K, held it at 3200 K for 4.5 ps, cooled it to 1400 K in 9 ps and then to 100 K, and relaxed it. r²SCAN at 500 eV (PAW, Γ point, dipole correction) then relaxed it for up to 12 steps, towards 0.12 eV/Å. Atoms tagged 0 stayed where the potentials put them, and those tagged 2 moved as one body. The undoped stacks' and crystalline oxides' values were calculated beforehand in the DFT code, with the same PAW files. A threshold shift is the vacuum step of a blank, which is the same stack with a layer of HfO₂, less this stack's.", "check_against_measurements": "This method missed its check: for six elements, differences between mean shifts were 0.32 V off, where 0.25 was allowed and predicting no change gives 0.44. That supports a large change's direction, and not its size. The other quantities are unchecked. No measured shift was compared for Ac. No measured shift was compared for Ge.", "limits": "There is no silicon channel, gate metal or fixed charge, and the layer was put at the interface by hand. The potentials have no explicit long-range electrostatics. PET-MAD's energies favour large dipoles more than r²SCAN's do, so it probably exaggerates differences between layers. The slab's free faces can set its gap. The melt's height is fixed by an assumed volume for each oxide, which the added thickness mostly repeats.", "note": "This is one small glass. Its step scatters from glass to glass by 0.6 to 1.2 V, depending on the layer, so only the mean of many is a prediction. A state's shares are as the DFT code divides it among the atoms, and another division would give other shares.", "zero_of_the_shifts": "The blank only adds HfO₂ to HfO₂, which should shift nothing, yet its vacuum step lies 0.26 ± 0.05 V from that of the stack with no layer, for an unknown cause. So the zero of these shifts is unsure by about that much, and those from the blank were mostly more negative than the measured ones.", "threshold_shift_of_all_cells_V": {"mean": -0.442, "standard_error": 0.082, "cells": 124, "mean_from_the_stack_with_no_layer": -0.177}, "r2SCAN": {"vacuum_step_hafnia_less_silica_eV": -1.825, "slab_gap_eV": 3.786, "highest_filled_state_shares": {"Si": 0.02, "O": 0.95, "Hf": 0.0, "Ac": 0.03, "Ge": 0.0}, "lowest_empty_state_shares": {"Si": 0.0, "O": 0.38, "Hf": 0.62, "Ac": 0.0, "Ge": 0.0}, "threshold_shift_V": 0.219, "largest_force_left_eV_per_angstrom": 0.106, "dopants": {"Ac": {"effective_coordination_number": 5.07, "oxygen_bond_angstrom": 2.505, "share_of_its_oxygens_on_Si": 0.6, "share_of_its_oxygens_on_Hf": 0.27}, "Ge": {"effective_coordination_number": 3.98, "oxygen_bond_angstrom": 1.76, "share_of_its_oxygens_on_Si": 0.62, "share_of_its_oxygens_on_Hf": 0.0}}, "Si_O_Si_bridges": 39, "oxygens_on_one_Si": 18, "O_O_bonds": 0}, "structure_from_the_learned_potentials": {"cell_angstrom": [10.5, 10.5, 30.0], "elements": "Si Si O O Si O O Si O Si Si Si O O O O Si Si O O O O Si O O O O O Si O Si O O O O O Si O Si O Si O O O O O O O O O Si O Si Si Si Si O Si O O O O O Si Si O O O O O O Si O Hf O Hf O O O O O O O O O Hf O Hf Hf O O O O O O Hf Hf O Hf Hf O O O O O O Hf Hf O Hf Hf Hf O O Hf O Hf O O Hf O Hf O O Hf Hf O Hf O O O O O O Hf O O O O Hf O Hf O O Ac O Ge O Ac Ac O Ge Ge O O O O O O O O Ge O O Ac O", "tags": "0110000100011010001011010101101001010110101110000001011100011110110101012221211111212112122112121111211222211121222122222222121122211122112211111111111111111111111111", "positions_angstrom": [[4.136, 7.156, 6.499], [8.467, 8.563, 13.392], [9.158, 4.905, 10.989], [8.192, 3.64, 8.817], [0.783, 10.255, 6.151], [3.46, 0.611, 9.183], [5.888, 6.121, 8.718], [2.701, 6.618, 10.713], [10.328, 5.417, 8.096], [1.398, 2.364, 6.645], [1.23, 7.497, 6.07], [7.935, 1.755, 17.094], [6.969, 0.488, 17.445], [1.045, 3.868, 6.221], [2.65, 2.732, 10.269], [9.166, 0.664, 9.016], [3.33, 0.616, 7.576], [4.938, 7.411, 9.114], [9.338, 1.436, 16.349], [4.761, 0.127, 7.036], [6.277, 5.051, 15.069], [6.258, 4.512, 17.425], [5.347, 4.935, 7.696], [2.913, 0.609, 11.926], [4.253, 4.158, 8.605], [7.154, 8.299, 12.437], [7.31, 9.97, 7.252], [1.619, 6.223, 9.6], [9.951, 4.854, 12.422], [4.71, 5.647, 6.38], [8.716, 3.512, 10.319], [0.608, 2.029, 8.026], [0.932, 1.259, 5.516], [1.08, 0.554, 10.156], [3.703, 7.352, 8.058], [3.322, 5.138, 10.986], [5.804, 9.42, 7.32], [5.096, 3.281, 10.952], [5.647, 5.68, 16.498], [8.168, 1.87, 6.871], [0.001, 1.448, 9.398], [9.794, 10.191, 6.747], [8.641, 9.817, 14.36], [2.868, 2.66, 13.476], [1.763, 7.57, 11.694], [0.265, 6.257, 5.627], [1.03, 7.616, 7.7], [5.348, 8.243, 6.252], [2.071, 10.156, 7.169], [5.714, 8.797, 8.824], [7.937, 3.423, 7.244], [7.651, 2.885, 11.392], [8.584, 0.428, 7.494], [2.581, 1.112, 10.431], [3.809, 3.855, 10.15], [0.121, 7.592, 11.66], [6.418, 3.913, 7.067], [10.377, 4.962, 6.534], [2.784, 7.264, 5.642], [4.108, 7.446, 10.506], [10.201, 6.419, 12.701], [10.02, 2.58, 10.425], [4.046, 5.817, 16.204], [0.256, 6.779, 8.865], [2.186, 1.164, 13.302], [0.931, 4.238, 12.146], [2.973, 2.084, 6.946], [10.015, 7.522, 10.107], [0.846, 8.879, 5.3], [9.185, 4.159, 13.65], [8.918, 4.305, 6.289], [5.993, 3.382, 15.164], [3.57, 0.346, 24.636], [10.19, 7.343, 23.172], [6.056, 2.094, 22.872], [8.644, 5.455, 20.596], [6.054, 5.593, 22.88], [1.671, 5.897, 19.595], [9.998, 3.871, 21.016], [2.262, 3.749, 20.84], [4.565, 9.188, 18.894], [1.772, 8.654, 19.57], [0.805, 9.092, 22.88], [6.923, 5.99, 19.816], [0.802, 5.594, 22.886], [0.853, 3.826, 19.321], [7.316, 2.665, 15.821], [2.277, 2.094, 24.264], [0.858, 0.264, 19.161], [8.819, 3.842, 24.641], [8.779, 2.099, 22.677], [6.987, 8.738, 19.61], [1.444, 0.12, 17.313], [3.532, 2.101, 22.68], [6.212, 2.892, 13.594], [10.19, 3.844, 23.169], [5.997, 0.172, 19.146], [4.538, 5.508, 19.026], [3.492, 2.109, 20.493], [8.758, 2.13, 20.481], [6.055, 9.093, 22.877], [7.496, 0.544, 20.439], [9.96, 0.33, 21.061], [3.531, 9.092, 22.684], [3.568, 3.843, 24.639], [8.777, 5.592, 22.684], [2.276, 5.592, 24.269], [3.392, 9.227, 20.577], [2.322, 2.284, 18.834], [8.675, 9.275, 20.564], [2.276, 9.092, 24.268], [0.333, 7.323, 18.931], [8.819, 0.346, 24.631], [8.817, 7.343, 24.642], [7.525, 9.092, 24.265], [9.69, 5.482, 18.892], [10.193, 0.344, 23.164], [6.377, 3.842, 24.69], [3.527, 5.592, 22.682], [7.527, 2.094, 24.261], [3.567, 7.342, 24.637], [4.943, 0.344, 23.166], [6.38, 0.345, 24.69], [1.127, 3.842, 24.696], [3.348, 5.461, 20.603], [7.525, 5.592, 24.267], [10.297, 2.017, 19.197], [6.062, 3.92, 19.299], [1.13, 0.344, 24.69], [1.127, 7.345, 24.7], [6.377, 7.344, 24.693], [2.253, 0.441, 20.639], [4.385, 7.366, 20.925], [4.753, 0.306, 20.998], [4.939, 3.843, 23.165], [8.779, 9.09, 22.682], [4.753, 3.86, 21.01], [9.854, 9.262, 18.95], [0.805, 2.095, 22.877], [4.94, 7.341, 23.166], [4.633, 2.942, 15.798], [5.641, 7.331, 19.024], [0.857, 4.01, 17.388], [0.154, 7.278, 16.982], [8.866, 1.681, 13.86], [5.094, 2.074, 19.113], [2.076, 4.217, 13.462], [8.151, 7.146, 14.294], [9.818, 5.172, 16.097], [2.446, 2.377, 16.373], [7.848, 2.638, 18.501], [6.578, 6.854, 13.374], [6.282, 3.779, 12.094], [1.199, 4.257, 14.949], [6.15, 7.083, 17.117], [6.457, 5.506, 12.242], [3.308, 5.446, 13.482], [2.304, 7.725, 14.966], [9.852, 8.782, 12.455], [2.5, 0.373, 14.666], [5.112, 7.406, 14.132], [3.598, 6.667, 14.71], [0.569, 1.251, 13.268], [9.626, 7.358, 20.862], [0.75, 9.328, 15.479], [7.485, 3.717, 20.744]]}, "structure_after_r2SCAN": {"cell_angstrom": [10.5, 10.5, 30.0], "elements": "Si Si O O Si O O Si O Si Si Si O O O O Si Si O O O O Si O O O O O Si O Si O O O O O Si O Si O Si O O O O O O O O O Si O Si Si Si Si O Si O O O O O Si Si O O O O O O Si O Hf O Hf O O O O O O O O O Hf O Hf Hf O O O O O O Hf Hf O Hf Hf O O O O O O Hf Hf O Hf Hf Hf O O Hf O Hf O O Hf O Hf O O Hf Hf O Hf O O O O O O Hf O O O O Hf O Hf O O Ac O Ge O Ac Ac O Ge Ge O O O O O O O O Ge O O Ac O", "tags": "0110000100011010001011010101101001010110101110000001011100011110110101012221211111212112122112121111211222211121222122222222121122211122112211111111111111111111111111", "positions_angstrom": [[4.136, 7.156, 6.499], [8.587, 8.728, 13.411], [9.288, 4.97, 10.919], [8.192, 3.64, 8.817], [0.783, 10.255, 6.151], [3.46, 0.611, 9.183], [5.888, 6.121, 8.718], [2.7, 6.664, 10.694], [10.328, 5.417, 8.096], [1.398, 2.364, 6.645], [1.23, 7.497, 6.07], [8.118, 2.147, 17.145], [7.139, 0.893, 17.513], [1.045, 3.868, 6.221], [2.708, 2.759, 10.274], [9.166, 0.664, 9.016], [3.33, 0.616, 7.576], [4.938, 7.411, 9.114], [9.5, 1.763, 16.412], [4.761, 0.127, 7.036], [6.383, 5.408, 15.096], [6.37, 4.888, 17.457], [5.347, 4.935, 7.696], [2.961, 0.69, 11.948], [4.253, 4.158, 8.605], [7.242, 8.505, 12.496], [7.31, 9.97, 7.252], [1.614, 6.22, 9.599], [10.054, 4.972, 12.374], [4.71, 5.647, 6.38], [8.761, 3.579, 10.313], [0.608, 2.029, 8.026], [0.932, 1.259, 5.516], [1.099, 0.588, 10.175], [3.703, 7.352, 8.058], [3.334, 5.19, 10.978], [5.804, 9.42, 7.32], [5.156, 3.422, 11.0], [5.737, 6.048, 16.53], [8.168, 1.87, 6.871], [0.003, 1.452, 9.405], [9.794, 10.191, 6.747], [8.85, 9.952, 14.399], [2.997, 2.83, 13.425], [1.784, 7.674, 11.619], [0.265, 6.257, 5.627], [1.03, 7.616, 7.7], [5.348, 8.243, 6.252], [2.071, 10.156, 7.169], [5.714, 8.797, 8.824], [7.937, 3.423, 7.244], [7.689, 3.052, 11.42], [8.584, 0.428, 7.494], [2.608, 1.145, 10.446], [3.846, 3.9, 10.172], [0.145, 7.72, 11.608], [6.418, 3.913, 7.067], [10.377, 4.962, 6.534], [2.784, 7.264, 5.642], [4.114, 7.478, 10.495], [10.228, 6.545, 12.641], [10.023, 2.59, 10.428], [4.144, 6.19, 16.221], [0.256, 6.779, 8.865], [2.342, 1.314, 13.348], [1.055, 4.404, 12.128], [2.973, 2.084, 6.946], [10.025, 7.597, 10.061], [0.846, 8.879, 5.3], [9.31, 4.308, 13.622], [8.918, 4.305, 6.289], [6.152, 3.73, 15.208], [3.798, 0.782, 24.709], [10.418, 7.78, 23.246], [6.284, 2.53, 22.945], [8.884, 5.885, 20.653], [6.282, 6.029, 22.953], [1.923, 6.323, 19.651], [10.242, 4.304, 21.089], [2.502, 4.183, 20.908], [4.794, 9.611, 18.969], [1.999, 9.078, 19.678], [1.032, 9.528, 22.953], [7.176, 6.404, 19.821], [1.03, 6.03, 22.959], [1.098, 4.261, 19.355], [7.483, 3.04, 15.874], [2.505, 2.531, 24.337], [1.082, 0.678, 19.23], [9.046, 4.279, 24.714], [9.007, 2.535, 22.75], [7.218, 9.154, 19.686], [1.642, 0.508, 17.398], [3.76, 2.537, 22.753], [6.339, 3.19, 13.657], [10.417, 4.28, 23.242], [6.225, 0.589, 19.231], [4.759, 5.94, 19.095], [3.72, 2.547, 20.546], [8.993, 2.564, 20.534], [6.282, 9.529, 22.95], [7.745, 0.968, 20.499], [10.194, 0.759, 21.142], [3.758, 9.528, 22.757], [3.796, 4.279, 24.712], [9.004, 6.029, 22.757], [2.504, 6.028, 24.342], [3.629, 9.651, 20.643], [2.551, 2.719, 18.9], [8.908, 9.7, 20.629], [2.504, 9.528, 24.341], [0.57, 7.74, 19.0], [9.046, 0.782, 24.704], [9.045, 7.78, 24.716], [7.753, 9.528, 24.338], [9.935, 5.913, 18.972], [10.421, 0.78, 23.237], [6.605, 4.278, 24.763], [3.755, 6.029, 22.756], [7.755, 2.531, 24.334], [3.795, 7.779, 24.71], [5.17, 0.78, 23.239], [6.607, 0.782, 24.763], [1.355, 4.278, 24.769], [3.584, 5.895, 20.672], [7.753, 6.028, 24.34], [10.522, 2.448, 19.26], [6.295, 4.348, 19.354], [1.358, 0.781, 24.764], [1.355, 7.782, 24.773], [6.605, 7.78, 24.766], [2.506, 0.872, 20.69], [4.634, 7.792, 21.007], [4.994, 0.728, 21.089], [5.167, 4.279, 23.238], [9.007, 9.526, 22.755], [4.998, 4.309, 21.084], [10.076, 9.678, 19.031], [1.033, 2.532, 22.95], [5.168, 7.778, 23.24], [4.796, 3.289, 15.847], [5.87, 7.746, 19.065], [1.082, 4.438, 17.431], [0.409, 7.721, 17.074], [8.938, 1.876, 13.924], [5.331, 2.498, 19.214], [2.239, 4.4, 13.412], [8.263, 7.316, 14.314], [10.116, 5.616, 16.027], [2.591, 2.692, 16.377], [8.057, 3.045, 18.55], [6.664, 7.045, 13.42], [6.346, 3.994, 12.113], [1.398, 4.492, 14.917], [6.257, 7.453, 17.149], [6.57, 5.722, 12.231], [3.516, 5.59, 13.47], [2.26, 7.842, 14.794], [9.912, 8.926, 12.393], [2.779, 0.594, 14.715], [5.173, 7.662, 14.087], [3.665, 6.899, 14.653], [0.718, 1.335, 13.44], [9.861, 7.786, 20.962], [0.91, 9.686, 15.494], [7.73, 4.148, 20.798]]}, "run_times": ["melt and quench of 2 cells with the learned potential PET-MAD, 64 runs (166 atoms): 2,563 to 6,130 s each on 4 vCPUs (AMD EPYC, Intel Xeon).", "r²SCAN relaxation, 128 runs (166 atoms): 280 to 3,673 s each on 16 vCPUs (AMD EPYC, Intel Xeon).", "HSE06 single point, 4 runs (166 atoms): 729 to 1,142 s each on 16 vCPUs (AMD EPYC)."]}